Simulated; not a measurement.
{"material": "amorphous SiO₂/largely crystalline HfO₂ with an oxide layer of 50% Po and 50% Y, at 3.6×10¹⁴ cations/cm²", "family": "thinner and thicker dipole layers between amorphous silica and largely crystalline hafnia", "design": {"dopant": "Y", "codopant": "Po", "share": 50, "cations": 4}, "added_cations_1e14_per_cm2": {"Po": 1.81, "Y": 1.81}, "method": "Learned potentials made this structure. NEP89 quenched the two films, and PET-MAD relaxed them, and then, with every mass set to 25 u, melted the middle of the stack at 5000 K, held it at 3200 K for 4.5 ps, cooled it to 1400 K in 9 ps and then to 100 K, and relaxed it. r²SCAN at 500 eV (PAW, Γ point, dipole correction) then relaxed it for up to 12 steps, towards 0.12 eV/Å. Atoms tagged 0 stayed where the potentials put them, and those tagged 2 moved as one body. The undoped stacks' and crystalline oxides' values were calculated beforehand in the DFT code, with the same PAW files. A threshold shift is the vacuum step of a blank, which is the same stack with a layer of HfO₂, less this stack's. The blank's layer has as many cations as this one. What HSE06 adds to the blank is taken from a blank with eight. No cell was tested for whether bonds still join the silica to the hafnia.", "check_against_measurements": "At this dose the method failed its check. With La, Al and Y, mean shifts from the blank were 0.165 V off, where predicting no shift gives 0.166, though the three came out in the measured order. From the stack with no layer, which wasn't the check's zero, they were 0.05 V off. The measured values were interpolated or scaled from other doses, and the other elements and quantities are unchecked at this one. No measured shift was compared for Po. Measured with Y alone, in other stacks: −0.14 V for 0.1 nm of its oxide, and −0.22 V for 0.7 nm (Zheng et al., IEEE Transactions on Electron Devices, 2022).", "limits": "There is no silicon channel, gate metal or fixed charge, and the layer was put at the interface by hand. The potentials have no explicit long-range electrostatics. PET-MAD's energies favour large dipoles more than r²SCAN's do, so it probably exaggerates differences between layers. The slab's free faces can set its gap. The melt's height is fixed by an assumed volume for each oxide, which the added thickness mostly repeats.", "note": "This is one small glass. Its step scatters from glass to glass by 0.6 to 1.2 V, depending on the layer, so only the mean of many is a prediction. A state's shares are as the DFT code divides it among the atoms, and another division would give other shares.", "zero_of_the_shifts": "The blank only adds HfO₂ to HfO₂, which should shift nothing, yet its vacuum step lies 0.21 ± 0.05 V from that of the stack with no layer, for an unknown cause. So the zero of these shifts is unsure by about that much, and those from the blank were mostly more negative than the measured ones.", "threshold_shift_of_all_cells_V": {"mean": -0.517, "standard_error": 0.073, "cells": 127, "mean_from_the_stack_with_no_layer": -0.297}, "r2SCAN": {"vacuum_step_hafnia_less_silica_eV": -0.504, "slab_gap_eV": 3.523, "highest_filled_state_shares": {"Si": 0.0, "O": 0.96, "Hf": 0.04, "Po": 0.0, "Y": 0.0}, "lowest_empty_state_shares": {"Si": 0.02, "O": 0.5, "Hf": 0.03, "Po": 0.44, "Y": 0.01}, "threshold_shift_V": -1.082, "largest_force_left_eV_per_angstrom": 0.078, "dopants": {"Po": {"effective_coordination_number": 3.26, "oxygen_bond_angstrom": 2.022, "share_of_its_oxygens_on_Si": 0.33, "share_of_its_oxygens_on_Hf": 0.5}, "Y": {"effective_coordination_number": 5.04, "oxygen_bond_angstrom": 2.246, "share_of_its_oxygens_on_Si": 0.25, "share_of_its_oxygens_on_Hf": 0.62}}, "Si_O_Si_bridges": 45, "oxygens_on_one_Si": 6, "O_O_bonds": 0}, "structure_from_the_learned_potentials": {"cell_angstrom": [10.5, 10.5, 28.0], "elements": "Si Si Si Si O Si O O O O O O O O Si O Si O O O O Si Si O Si O Si Si O Si O Si O O Si O O Si Si O Si O O O Si O Si O O O O O O O O Si O O O Si O O O O O O Si O O O Si O O O O Hf Hf Hf O O Hf O Hf O Hf O O Hf O O Hf Hf O O Hf Hf O O Hf Hf O O O O Hf O O Hf O Hf O O Hf O O O O O O O Hf O O O O Hf Hf O O O O O Hf Hf O O O O O O O O Hf Hf O O O Po Po Y O Y O O O", "tags": "10110101010010101001100110010000001010010001110011011111001011010101111012222222211112211112212111111122111221212121221211121121221112221212222211111111111", "positions_angstrom": [[2.946, 8.18, 14.348], [0.029, 0.477, 6.325], [5.364, 1.332, 11.004], [1.388, 1.027, 10.006], [0.359, 4.674, 5.686], [9.657, 2.571, 11.25], [9.82, 3.483, 7.708], [9.252, 1.02, 11.555], [0.684, 6.24, 7.895], [6.7, 0.672, 11.618], [0.181, 1.954, 5.673], [3.672, 9.9, 7.977], [9.894, 7.43, 10.348], [10.15, 7.222, 5.697], [4.867, 3.811, 9.569], [7.643, 7.976, 5.775], [10.284, 6.236, 9.245], [6.54, 6.491, 7.573], [8.519, 3.264, 5.405], [4.787, 0.073, 10.169], [1.095, 4.754, 15.038], [5.299, 6.483, 8.585], [2.772, 0.63, 7.376], [7.538, 1.525, 14.271], [8.126, 10.443, 11.283], [7.267, 3.893, 7.627], [9.726, 9.904, 8.846], [3.94, 3.598, 12.253], [4.418, 3.445, 8.076], [9.18, 8.419, 6.201], [9.658, 9.838, 5.526], [4.358, 3.107, 6.506], [4.987, 6.878, 5.494], [2.139, 1.494, 8.604], [1.826, 5.317, 13.741], [1.559, 10.446, 6.533], [7.688, 0.352, 18.992], [0.732, 6.16, 6.265], [6.57, 6.749, 5.984], [5.246, 8.02, 9.171], [3.713, 6.039, 6.157], [9.44, 8.628, 7.82], [3.912, 6.239, 7.761], [5.8, 2.564, 10.048], [4.235, 9.271, 9.366], [5.2, 4.234, 13.016], [8.556, 4.02, 8.582], [9.779, 0.637, 7.77], [4.427, 1.948, 12.225], [0.664, 6.091, 12.853], [2.232, 6.563, 5.764], [0.605, 2.341, 10.505], [5.557, 5.285, 9.629], [8.113, 9.258, 12.392], [8.694, 3.268, 10.07], [0.554, 6.884, 11.438], [7.074, 5.351, 5.334], [8.817, 5.601, 8.905], [9.686, 3.116, 12.776], [9.993, 3.36, 6.096], [0.916, 5.685, 10.347], [3.008, 6.527, 14.002], [3.708, 4.437, 5.809], [0.576, 10.123, 9.666], [3.584, 1.677, 6.417], [2.552, 4.086, 12.946], [7.146, 3.866, 6.002], [2.206, 0.394, 11.29], [3.084, 8.642, 10.315], [8.377, 9.946, 9.766], [2.39, 9.303, 11.619], [5.812, 2.971, 5.772], [9.456, 5.734, 17.01], [0.752, 6.681, 22.613], [7.755, 6.681, 22.606], [4.255, 0.062, 21.135], [6.004, 2.727, 22.236], [7.754, 0.064, 21.137], [6.004, 4.197, 20.843], [9.506, 6.726, 20.65], [9.503, 2.726, 22.242], [7.95, 8.153, 18.745], [4.402, 9.628, 17.136], [7.127, 4.405, 15.104], [9.319, 2.092, 14.555], [6.005, 6.725, 20.65], [9.505, 4.198, 20.852], [4.309, 4.38, 17.397], [6.035, 3.144, 17.076], [4.358, 0.254, 18.998], [7.817, 9.633, 17.283], [7.755, 5.312, 21.133], [7.75, 3.874, 22.663], [0.652, 5.481, 18.976], [0.755, 5.314, 21.138], [7.75, 4.411, 17.106], [0.946, 2.753, 17.923], [7.622, 5.592, 18.907], [0.603, 4.532, 16.961], [2.445, 1.356, 18.469], [5.896, 5.764, 16.946], [4.351, 5.632, 19.066], [2.501, 1.478, 20.653], [2.503, 9.45, 20.852], [9.611, 1.687, 18.38], [0.695, 0.436, 19.044], [5.991, 0.481, 16.878], [0.752, 0.064, 21.139], [6.006, 1.474, 20.653], [6.083, 7.027, 18.542], [2.5, 6.728, 20.655], [2.877, 0.379, 16.833], [4.254, 5.313, 21.134], [1.561, 8.478, 15.099], [4.256, 6.679, 22.609], [7.969, 2.897, 18.548], [9.503, 9.449, 20.847], [4.255, 3.872, 22.661], [6.15, 8.47, 17.115], [6.005, 9.446, 20.846], [6.057, 1.7, 18.523], [7.803, 9.253, 15.139], [10.348, 0.356, 14.446], [0.754, 1.432, 22.614], [9.449, 3.281, 16.268], [9.668, 7.096, 18.52], [2.504, 2.726, 22.239], [4.201, 8.525, 15.305], [7.753, 9.123, 22.663], [0.751, 9.124, 22.664], [4.001, 2.742, 18.494], [2.499, 5.42, 17.188], [2.44, 6.848, 18.63], [2.503, 7.977, 22.24], [4.255, 9.121, 22.663], [0.754, 3.874, 22.666], [9.563, 8.546, 16.725], [7.754, 1.432, 22.612], [0.906, 8.028, 18.536], [4.253, 1.43, 22.608], [2.504, 4.199, 20.85], [9.504, 1.477, 20.656], [6.004, 7.975, 22.236], [9.503, 7.976, 22.236], [4.191, 4.12, 15.455], [9.051, 0.731, 16.802], [6.273, 7.425, 13.454], [10.019, 8.884, 14.744], [6.439, 9.362, 13.675], [5.433, 5.827, 14.624], [3.248, 9.093, 12.993], [5.826, 2.73, 14.821], [4.011, 8.065, 18.35], [3.686, 3.885, 10.667], [1.107, 8.356, 11.899]]}, "structure_after_r2SCAN": {"cell_angstrom": [10.5, 10.5, 28.0], "elements": "Si Si Si Si O Si O O O O O O O O Si O Si O O O O Si Si O Si O Si Si O Si O Si O O Si O O Si Si O Si O O O Si O Si O O O O O O O O Si O O O Si O O O O O O Si O O O Si O O O O Hf Hf Hf O O Hf O Hf O Hf O O Hf O O Hf Hf O O Hf Hf O O Hf Hf O O O O Hf O O Hf O Hf O O Hf O O O O O O O Hf O O O O Hf Hf O O O O O Hf Hf O O O O O O O O Hf Hf O O O Po Po Y O Y O O O", "tags": "10110101010010101001100110010000001010010001110011011111001011010101111012222222211112211112212111111122111221212121221211121121221112221212222211111111111", "positions_angstrom": [[2.923, 8.199, 14.247], [0.029, 0.477, 6.325], [5.355, 1.353, 10.971], [1.364, 1.064, 9.994], [0.359, 4.674, 5.686], [9.654, 2.589, 11.243], [9.82, 3.483, 7.708], [9.275, 1.022, 11.476], [0.684, 6.24, 7.895], [6.711, 0.728, 11.562], [0.181, 1.954, 5.673], [3.672, 9.9, 7.977], [9.86, 7.466, 10.31], [10.15, 7.222, 5.697], [4.872, 3.821, 9.548], [7.643, 7.976, 5.775], [10.274, 6.254, 9.232], [6.54, 6.491, 7.573], [8.519, 3.264, 5.405], [4.775, 0.069, 10.177], [1.083, 4.754, 14.898], [5.299, 6.483, 8.585], [2.772, 0.63, 7.376], [7.522, 1.538, 14.168], [8.121, 10.475, 11.226], [7.267, 3.893, 7.627], [9.726, 9.904, 8.846], [3.908, 3.625, 12.161], [4.418, 3.445, 8.076], [9.18, 8.419, 6.201], [9.658, 9.838, 5.526], [4.358, 3.107, 6.506], [4.987, 6.878, 5.494], [2.139, 1.494, 8.604], [1.804, 5.356, 13.625], [1.559, 10.446, 6.533], [7.693, 0.495, 18.732], [0.732, 6.16, 6.265], [6.57, 6.749, 5.984], [5.234, 8.018, 9.178], [3.713, 6.039, 6.157], [9.44, 8.628, 7.82], [3.912, 6.239, 7.761], [5.802, 2.576, 10.017], [4.225, 9.27, 9.365], [5.198, 4.293, 12.828], [8.556, 4.02, 8.582], [9.779, 0.637, 7.77], [4.416, 1.976, 12.187], [0.597, 6.15, 12.809], [2.232, 6.563, 5.764], [0.597, 2.388, 10.471], [5.559, 5.29, 9.631], [8.081, 9.281, 12.315], [8.678, 3.279, 10.065], [0.52, 6.946, 11.398], [7.074, 5.351, 5.334], [8.817, 5.601, 8.905], [9.687, 3.102, 12.766], [9.993, 3.36, 6.096], [0.925, 5.749, 10.33], [2.977, 6.566, 13.84], [3.708, 4.437, 5.809], [0.57, 10.141, 9.664], [3.584, 1.677, 6.417], [2.519, 4.131, 12.82], [7.146, 3.866, 6.002], [2.194, 0.444, 11.268], [3.04, 8.662, 10.28], [8.349, 9.967, 9.711], [2.358, 9.351, 11.575], [5.812, 2.971, 5.772], [9.441, 5.881, 16.772], [0.733, 6.826, 22.375], [7.736, 6.825, 22.368], [4.236, 0.207, 20.897], [5.985, 2.871, 21.998], [7.735, 0.208, 20.899], [5.985, 4.342, 20.605], [9.487, 6.87, 20.412], [9.484, 2.871, 22.004], [7.924, 8.284, 18.53], [4.376, 9.768, 16.945], [7.138, 4.493, 14.899], [9.299, 2.02, 14.566], [5.986, 6.869, 20.412], [9.486, 4.342, 20.614], [4.286, 4.513, 17.169], [6.023, 3.296, 16.879], [4.34, 0.385, 18.762], [7.792, 9.746, 17.07], [7.736, 5.456, 20.894], [7.731, 4.019, 22.425], [0.634, 5.621, 18.746], [0.736, 5.458, 20.9], [7.74, 4.541, 16.909], [0.952, 2.881, 17.73], [7.599, 5.726, 18.67], [0.588, 4.66, 16.811], [2.418, 1.477, 18.24], [5.864, 5.906, 16.703], [4.339, 5.765, 18.828], [2.482, 1.622, 20.415], [2.484, 9.595, 20.614], [9.585, 1.834, 18.149], [0.656, 0.575, 18.793], [5.958, 0.633, 16.628], [0.733, 0.209, 20.9], [5.987, 1.619, 20.414], [6.049, 7.155, 18.318], [2.481, 6.873, 20.416], [2.844, 0.496, 16.596], [4.235, 5.457, 20.896], [1.531, 8.468, 14.994], [4.237, 6.824, 22.37], [7.926, 3.023, 18.357], [9.484, 9.593, 20.608], [4.236, 4.016, 22.423], [6.121, 8.627, 16.935], [5.986, 9.591, 20.608], [6.032, 1.837, 18.294], [7.769, 9.201, 14.969], [10.334, 0.298, 14.243], [0.734, 1.576, 22.375], [9.43, 3.368, 16.193], [9.65, 7.241, 18.298], [2.485, 2.87, 22.0], [4.185, 8.536, 15.188], [7.734, 9.267, 22.425], [0.732, 9.268, 22.426], [3.979, 2.863, 18.243], [2.484, 5.551, 16.969], [2.429, 6.992, 18.402], [2.484, 8.121, 22.002], [4.236, 9.266, 22.424], [0.735, 4.019, 22.428], [9.57, 8.694, 16.574], [7.735, 1.576, 22.374], [0.895, 8.161, 18.335], [4.234, 1.574, 22.369], [2.485, 4.343, 20.611], [9.484, 1.622, 20.418], [5.985, 8.119, 21.998], [9.484, 8.12, 21.998], [4.18, 4.208, 15.232], [9.042, 0.873, 16.512], [6.159, 7.513, 13.178], [10.02, 8.867, 14.6], [6.413, 9.39, 13.548], [5.458, 5.895, 14.404], [3.234, 9.144, 12.923], [5.837, 2.801, 14.653], [3.995, 8.208, 18.161], [3.635, 3.858, 10.575], [1.065, 8.417, 11.868]]}, "run_times": ["melt and quench of 2 cells with the learned potential PET-MAD, 64 runs (155 atoms): 2,011 to 4,575 s each on 4 vCPUs (AMD EPYC, Intel Xeon).", "r²SCAN relaxation, 128 runs (155 atoms): 317 to 1,698 s each on 16 vCPUs (AMD EPYC, Intel Xeon).", "HSE06 single point, 4 runs (155 atoms): 602 to 861 s each on 16 vCPUs (AMD EPYC)."]}